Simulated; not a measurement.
{"step": "Ru(PF2)(PF3)* → Ru(PF3)* + PF2*", "face": "Ru(0001)", "about": "Part of a network of reactions for the thermal atomic layer deposition of Ru on itself. The slab was cut from the crystal at rev-vdW-DF2's lattice (a = 2.711, c = 4.276 Å), and is 6.4 Å thick, with its lowest 50% of atoms held. In rev-vdW-DF2's tests of this slab with Cl, CO and an adatom, a finer k-mesh than the energies' moved an energy of adsorption by up to 0.01 eV (0.5%), a wider cell (where the site was the same) by 0.01 eV (0.6%), and more held layers by 0.07 eV (3.3%), where the percentages are of those energies' mean size.", "method": "Plane-wave PAW DFT in our DFT code. rev-vdW-DF2 made the structures and vibrations, from starts that learned potentials proposed, and r²SCAN+rVV10, optB88-vdW and RPBE are single points on those structures. optB88-vdW is close kin to rev-vdW-DF2, so their agreement shows little, and RPBE has no dispersion, so it binds large fragments too weakly. A star marks what is adsorbed. Each fragment is alone in its cell on a clean face, where a film that grows is crowded and rough. Energies are electronic, with no zero-point energy unless they say so. The slab is Ru64, with its lowest 32 atoms held, in a cell of 1.02 nm² by 25 Å, with a dipole correction. Its k-mesh is 2×2 shifted for structures and 3×3 shifted for energies, which are extrapolated from a Gaussian smearing of 0.2 eV. Each energy had a search for lower electronic states. rev-vdW-DF2's also tested for a magnet, and the other methods have spin only where it found one. Wavenumbers are with the slab held still, so by the reduced mass the stretch of a bond to one of its atoms is too low, by up to about half where that atom is much the lighter. Reactants and products are each at their lowest found, and apart, from runs that aren't among those timed here. Atoms count as bonded within 1.22 times the sum of their covalent radii plus 0.1 Å, and hollows of different stacking aren't told apart.", "search": "The learned potential PET-MAD began 18 scans and 40 guesses with the bonds half made, and refined the lowest, which it also tried at 24 other places. Another learned potential climbed from 32 copies of the lowest tops. DFT tried 3 of the lowest paths, and a lower one may exist. Moves between sites and conformers are taken to be faster than the step. One calculator jumped between all these structures, which is the likely cause of any warning on its trajectory's energy.", "known_errors": ["Against 15 barriers of small molecules on Ru, Rh, Ir and NiAl, derived from measurements (three are those of functionals that match molecular beams, one of them RPBE), the mean absolute error was 0.41 eV (46% of the mean size) in rev-vdW-DF2, 0.50 (55%) in r²SCAN+rVV10, 0.35 (39%) in optB88-vdW and 0.16 (18%) in RPBE. On average rev-vdW-DF2 put the 7 from the gas 0.56 eV (77%) too low, the 5 splittings on the surface 0.29 eV (31%) too low and the 3 recombinations 0.28 eV (22%) too high. In rev-vdW-DF2, 29 differences between them of over 0.2 eV (0.87 on average) were 58% off, and 86% had the right sign. So rev-vdW-DF2 missed our pass mark (0.2 eV and 25%, with differences under 50% off and 85% right in sign). RPBE met it. Trends between faces are barely tested. No measured case had a halogen, a precursor or a large ligand, or was on Mo or a silicide.", "In all 26 whole reactions that were checked against tabulated enthalpies (of metal halides, carbonyls and RuO₄), all four methods put the way from the gaseous precursor to the film too far uphill, by a mean 1.6 to 1.9 eV a molecule (47% to 57% of the mean size). Their spread doesn't show this error, and how it's shared among the steps is unknown.", "A random 162 steps were searched again on PET-MAD alone, about three times as hard and from another seed. In rev-vdW-DF2 its top was over 0.1 eV lower (about 14% of a typical barrier) in 24, and that much higher in 11. Only 10 of the lower ones were converged saddles that lead to the products, and those were at most 0.5 eV lower.", "As a test of the program alone, VASP made r²SCAN+rVV10 single points on the same structures for 1099 steps of smaller fragments without spin. Its barriers differed from our DFT code's by a mean 0.004 eV (0.6% of their mean size), and by at most 0.03."], "outcome": "The top is a saddle that was converged on DFT's forces, with a negative curvature along its mode. DFT relaxations from its two sides gave the structures before and after it. Those could stop at 0.05 eV/Å, so either may be a shelf and no true minimum.", "top_above_the_reactants_eV": {"rev-vdW-DF2": 0.78, "r²SCAN+rVV10": 0.95, "optB88-vdW": 0.76, "RPBE": 0.66, "range": "0.29 eV, 37% of their mean size (0.19 eV without RPBE)"}, "reaction_energy_eV": {"rev-vdW-DF2": -0.07, "r²SCAN+rVV10": -0.03, "optB88-vdW": -0.06, "RPBE": -0.02, "range": "0.05 eV, of values near zero (0.04 eV without RPBE)", "signs": "too near zero to tell"}, "rates": {"about": "By transition-state theory, at kT/h over the highest in free energy of the top and the two sides, with no tunnelling, diffusion or count of equivalent paths. Where two fragments meet, a constant is per site, and is to be multiplied by both coverages. The adsorbate's atoms vibrate harmonically on a rigid slab, with imaginary modes and those under 50 cm⁻¹ raised to that, which understates the entropy of what is loosely bound.", "°C": [200, 300, 400], "forward": {"rev-vdW-DF2_zero_point_change_to_the_top_eV": -0.02, "rev-vdW-DF2_prefactor_over_the_top_at_300_°C_per_s": "9.7e+12", "log10_rate_constant_per_s": {"rev-vdW-DF2": [4.9, 6.3, 7.4], "r²SCAN+rVV10": [3.1, 4.8, 6.1], "optB88-vdW": [5.1, 6.5, 7.5], "RPBE": [6.2, 7.4, 8.3], "range": [3.1, 2.6, 2.2], "range_without_RPBE": [2.0, 1.7, 1.4]}}, "backward": {"rev-vdW-DF2_zero_point_change_to_the_top_eV": -0.01, "rev-vdW-DF2_prefactor_over_the_top_at_300_°C_per_s": "6.2e+12", "log10_rate_constant_per_s": {"rev-vdW-DF2": [3.8, 5.4, 6.5], "r²SCAN+rVV10": [2.5, 4.3, 5.6], "optB88-vdW": [4.2, 5.7, 6.8], "RPBE": [5.7, 7.0, 7.9], "range": [3.2, 2.7, 2.3], "range_without_RPBE": [1.7, 1.4, 1.2]}}}, "in_rev-vdW-DF2": {"apart": {"Ru(PF2)(PF3)*": "Ru to 4 Ru; P to 1 Ru (×2)", "Ru(PF3)*": "Ru to 3 Ru; P to 1 Ru", "PF2*": "P to 3 Ru"}, "along_the_path": {"before": {"eV_against_the_top_on_the_structures_mesh": -0.62, "parting_Ru1–P7_Å": 2.28, "bonded": "Ru to 3 Ru; P to 1 Ru (×2)"}, "top": {"eV_against_the_top_on_the_structures_mesh": 0.0, "parting_Ru1–P7_Å": 2.67, "bonded": "Ru to 3 Ru; P to 2 Ru"}, "after": {"eV_against_the_top_on_the_structures_mesh": -0.24, "parting_Ru1–P7_Å": 3.96, "bonded": "Ru to 4 Ru; P to 3 Ru"}}, "at_the_top": {"bonds_to_the_slab_Å": {"Ru1–Ru(s)": [2.39, 2.63, 2.76], "P7–Ru(s)": [2.28, 2.31]}, "own_bonds_Å": {"Ru1–P3": 2.18, "F2–P3": 1.58, "P3–F4": 1.61, "P3–F5": 1.58, "Ru1–P7": 2.67, "F6–P7": 1.64, "P7–F8": 1.61}, "bader_charge_e": -0.32, "bader_charges_e": {"Ru1": 0.06, "F2": -0.79, "P3": 2.3, "F4": -0.81, "F5": -0.8, "F6": -0.79, "P7": 1.31, "F8": -0.8}, "work_function_eV": {"clean": 5.3, "with_it": 5.49}, "d_band_centre_of_the_bonded_atoms_when_clean_eV": -1.46, "largest_move_of_a_slab_atom_Å": 0.09, "wavenumbers_cm-1": "12i 29 43 50 53 76 107 128 149 151 188 196 219 262 276 340 345 388 487 688 725 741 806 818", "structure_Å": "Ru1 0.00 0.00 2.09; F2 1.43 -1.37 4.66; P3 1.69 -0.82 3.20; F4 2.52 -2.08 2.67; F5 2.95 0.08 3.55; F6 -1.31 2.34 3.07; P7 -2.14 1.59 1.87; F8 -3.20 0.93 2.89; Ru(s) -0.18 -1.88 0.08; Ru(s) -1.55 0.39 -0.01; Ru(s) 1.21 0.42 0.08; Ru(s) -2.88 2.80 0.09"}}, "doubts": ["Some of these results are doubtful; see the notes after them."], "notes_on_the_results": {"doubts": ["Ru(PF3)* has a ligand that touches its Ru only by another atom than the usual P, which is 3.43 Å away.", "Ru(PF3)* is 0.45 eV higher in rev-vdW-DF2 in the lowest pose found with no bond past the usual limit."]}, "run_times": ["a search for a fragment's poses with the learned potential PET-MAD (72 atoms): 690 s on 16 vCPUs (AMD EPYC).", "a search for a step's saddles with the learned potential PET-MAD (72 atoms): 2,022 s on 16 vCPUs (AMD EPYC).", "rev-vdW-DF2 search for a saddle and its ends in our DFT code, with the learned potential PET-MAD choosing the steps, 2 runs (72 atoms): 1,081 to 3,775 s each on 16 vCPUs (AMD EPYC).", "rev-vdW-DF2 relaxation of a slab in our DFT code (64 atoms): 29 s on 16 vCPUs (AMD EPYC).", "rev-vdW-DF2 single point on a slab in our DFT code, with a search for lower electronic states, 3 runs (64 to 72 atoms): 18 to 319 s each on 16 vCPUs (AMD EPYC).", "r²SCAN+rVV10 single point on a slab in our DFT code, with a search for lower electronic states, 2 runs (64 to 72 atoms): 115 to 151 s each on 16 vCPUs (AMD EPYC).", "optB88-vdW single point on a slab in our DFT code, with a search for lower electronic states, 2 runs (64 to 72 atoms): 35 to 59 s each on 16 vCPUs (AMD EPYC).", "RPBE single point on a slab in our DFT code, with a search for lower electronic states, 2 runs (64 to 72 atoms): 31 to 52 s each on 16 vCPUs (AMD EPYC).", "searches for saddles and their ends with a learned potential, and not DFT (72 atoms): 31 s on one shared H100.", "rev-vdW-DF2 force constants of an adsorbate by finite differences in our DFT code, 2 runs (72 atoms): 290 to 374 s each on 16 vCPUs (AMD EPYC)."]}